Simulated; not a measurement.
{"formula": "Zr2NiAs2", "space_group": "P6_3/mmc", "property": "phonon spectrum", "method": {"name": "harmonic phonons by finite displacements in r²SCAN", "program": "The DFT code for the forces and phonopy 4.13 for the interpolation, with our own scripts for the force constants and sums", "known_error": "In our tests on crystals that r²SCAN makes metals without moments, the entropy at 298 K was typically 2% from the measured one and at worst 13% too low (13 crystals), the highest optical frequency at Γ, without any longitudinal shift, typically 4% and at worst 14% (14), and the zone's boundary wasn't tested."}, "notes": ["The force constants are from frozen waves at 8 distinct wavevectors, on a superlattice that is at least 15 Å across.", "The electrons are smeared by 0.15 eV, which weakens any anomaly that comes from the Fermi surface.", "The sums over the modes are given whether or not the crystal survives to each temperature, and leave out anharmonicity, thermal expansion and the electrons' part.", "The k-points can move a metal's low modes far: in our tests a denser mesh raised one by half in one metal, and made a large imaginary one real in another.", "An instability that the Fermi surface causes between the calculated wavevectors could be missed, as could a weak one to a uniform strain.", "The Debye temperature is that of a Debye spectrum with the same mean frequency, and can lie far from the usual one, which rests on the sound waves.", "The dispersion's lines are in the reciprocal axes of the conventional cell, and run from Γ up to the wave that doubles the primitive cell. A point with * is interpolated, which is least sure for the lowest branches, and can make a real mode imaginary."], "structure": {"cell": {"a": 3.906, "c": 13.258}, "sites": [["Zr", "4f", "1/3", "2/3", 0.6122], ["Ni", "2b", 0, 0, 0.25], ["As", "2a", 0, 0, 0], ["As", "2c", "1/3", "2/3", 0.25]], "relaxed_in": "r²SCAN", "starting_structure": "a calculated one from the Materials Project"}, "values": {"has_imaginary_modes": false, "highest_frequency_cm-1": 335, "optical_frequencies_at_gamma_cm-1": [83, 83, 84, 84, 103, 117, 123, 139, 142, 142, 152, 152, 174, 174, 187, 187, 203, 226, 229, 247, 247, 248, 248, 324, 324, 325, 325], "frequencies_at_zone_boundary_cm-1": {"M": [43, 85, 87, 106, 107, 113, 121, 123, 125, 133, 136, 151, 152, 158, 160, 160, 160, 176, 226, 230, 237, 237, 244, 244, 245, 249, 292, 293, 332, 333], "A": [44, 44, 44, 44, 60, 60, 119, 119, 119, 119, 125, 125, 163, 163, 167, 167, 167, 167, 201, 201, 228, 228, 248, 248, 248, 248, 325, 325, 325, 325], "L": [58, 58, 103, 103, 110, 110, 122, 122, 126, 126, 146, 146, 155, 155, 158, 158, 171, 171, 228, 228, 236, 236, 245, 245, 248, 248, 293, 293, 332, 332]}, "dispersion_cm-1": {"(ζ, 0, 0)": {"ζ = 0": [0, 0, 0, 83, 83, 84, 84, 103, 117, 123, 139, 142, 142, 152, 152, 174, 174, 187, 187, 203, 226, 229, 247, 247, 249, 249, 324, 324, 325, 325], "ζ = 1/4": [59, 71, 80, 88, 92, 101, 102, 122, 129, 133, 137, 144, 154, 156, 161, 164, 179, 182, 183, 196, 230, 233, 246, 248, 248, 249, 318, 320, 329, 329], "ζ = 1/2": [43, 85, 87, 106, 107, 113, 121, 123, 125, 133, 136, 151, 152, 158, 160, 160, 160, 176, 226, 230, 237, 237, 244, 244, 245, 249, 292, 293, 332, 333]}, "(ζ, ζ, 0)": {"ζ = 0": [0, 0, 0, 83, 83, 84, 84, 103, 117, 123, 139, 142, 142, 152, 152, 174, 174, 187, 187, 203, 226, 229, 247, 247, 249, 249, 324, 324, 325, 325], "ζ = 1/3*": [52, 87, 90, 110, 110, 111, 111, 125, 138, 138, 145, 145, 156, 156, 156, 166, 166, 177, 228, 235, 241, 241, 242, 242, 257, 261, 261, 261, 335, 335], "ζ = 1/2": [43, 85, 87, 106, 107, 113, 121, 123, 125, 133, 136, 151, 152, 158, 160, 160, 160, 176, 226, 230, 237, 237, 244, 244, 245, 249, 292, 293, 332, 333]}, "(0, 0, ζ)": {"ζ = 0": [0, 0, 0, 83, 83, 84, 84, 103, 117, 123, 139, 142, 142, 152, 152, 174, 174, 187, 187, 203, 226, 229, 247, 247, 249, 249, 324, 324, 325, 325], "ζ = 1/4*": [22, 22, 31, 64, 64, 86, 102, 102, 120, 128, 133, 133, 147, 159, 159, 172, 172, 176, 195, 203, 226, 229, 247, 247, 248, 248, 324, 324, 325, 325], "ζ = 1/2": [44, 44, 44, 44, 60, 60, 119, 119, 119, 119, 125, 125, 163, 163, 167, 167, 167, 167, 201, 201, 228, 228, 248, 248, 248, 248, 325, 325, 325, 325]}}, "density_of_states": {"bin_width_cm-1": 20, "percent_of_modes": [0, 0, 2, 5, 7, 9, 12, 13, 11, 3, 2, 9, 14, 1, 2, 2, 8]}, "mean_frequency_cm-1": 181, "mean_frequency_by_element_cm-1": {"Zr": 151, "Ni": 197, "As": 202}, "debye_temperature_of_the_mean_frequency_K": 347, "widest_gap_cm-1": 0, "zero_point_energy_meV_per_atom": 33.6, "vibrational_free_energy_meV_per_atom": {"50 K": 33, "100 K": 30, "200 K": 13, "298 K": -15, "600 K": -144, "1000 K": -373}, "vibrational_entropy_J_per_K_mol_atoms": {"50 K": 2.7, "100 K": 10.0, "200 K": 22.8, "298 K": 31.7, "600 K": 48.5, "1000 K": 61.1}, "isochoric_heat_capacity_J_per_K_mol_atoms": {"50 K": 6.3, "100 K": 14.9, "200 K": 21.4, "298 K": 23.2, "600 K": 24.5, "1000 K": 24.8}, "isochoric_specific_heat_at_298_K_J_per_g_K": 0.297, "mean_on_site_force_constant_N_per_m": {"Zr": 139, "Ni": 166, "As": 205}, "rms_displacement_along_one_axis_at_298_K_Å": {"Zr": 0.076, "Ni": 0.09, "As": 0.07}, "rms_displacement_along_one_axis_at_0_K_Å": {"Zr": 0.038, "Ni": 0.044, "As": 0.037}, "rms_displacement_by_axis_at_298_K_Å": {"Zr": {"c": 0.071, "perpendicular to c": 0.079}, "Ni": {"c": 0.125, "perpendicular to c": 0.066}, "As": {"c": 0.078, "perpendicular to c": 0.065}}}, "ground_state": {"method": "r²SCAN", "program": "dft", "energy_above_hull_meV_per_atom": 0, "magnetic_order": "none"}, "notes_on_the_results": {"notes": ["The zone's boundary is listed only where a wave doubles the cell. The softest mode there has 52% of its kinetic energy on Zr, 28% on Ni and 20% on As. Ni moves furthest.", "The spectrum has no gap wider than 6 cm⁻¹."]}, "run_times": {"this_property": ["r²SCAN single point (10 atoms, 768 k-points): 34 s on 4 vCPUs (Intel Xeon).", "r²SCAN single point, 41 runs: from 52 s (10 atoms, 768 k-points) to 8.0 min (40 atoms, 192 k-points) on 16 vCPUs, summing to 2.1 h.", "phonopy, phonon spectrum and thermal properties from given force constants (10 atoms): 2 s on 4 vCPUs (AMD EPYC).", "phonopy, phonon density of states from given force constants (10 atoms): 2 s on 4 vCPUs (AMD EPYC).", "phonopy, phonon dispersion from given force constants (10 atoms): 2 s on 4 vCPUs (AMD EPYC).", "Together these used 33 vCPU-hours."]}}